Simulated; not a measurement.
{"formula": "FeC6O4N3H4S", "space_group": "P-1", "property": "a calculation that gave no result", "of": {"calculation": "a fit to the energies of spin orders", "settings": {"transition": "Néel"}}, "method": {"name": "a fit to the energies of spin orders, for the crystal as relaxed in r²SCAN+rVV10", "program": "The DFT code for the ground state"}, "notes": ["The remaining notes are on the crystal's structure and ground state.", "Without a U, the gap in r²SCAN+rVV10 of a compound with moments on an open d shell can be several times too narrow.", "r²SCAN+rVV10 can choose the wrong magnetic order, or give one to a crystal that really has none."], "structure": {"cell": {"a": 6.471, "b": 8.079, "c": 9.381, "alpha": 74.91, "beta": 72.03, "gamma": 78.02}, "sites": [["Fe", "2i", 0.0795, 0.1519, 0.471], ["C", "2i", 0.2475, 0.2967, 0.8864], ["C", "2i", 0.2645, 0.1262, 0.8757], ["C", "2i", 0.3439, 0.8879, 0.2312], ["C", "2i", 0.3556, 0.719, 0.2168], ["C", "2i", 0.4397, 0.37, 0.84], ["C", "2i", 0.4664, 0.0334, 0.8176], ["O", "2i", 0.1733, 0.5227, 0.5782], ["O", "2i", 0.2484, 0.6381, 0.8753], ["O", "2i", 0.3988, 0.3991, 0.1648], ["O", "2i", 0.4962, 0.2102, 0.4596], ["N", "2i", 0.083, 0.6638, 0.5601], ["N", "2i", 0.331, 0.1667, 0.4694], ["N", "2i", 0.4284, 0.5485, 0.8508], ["H", "2i", 0.0915, 0.3703, 0.9313], ["H", "2i", 0.1186, 0.064, 0.9117], ["H", "2i", 0.2107, 0.6558, 0.2506], ["H", "2i", 0.4764, 0.8998, 0.8116], ["S", "2i", 0.0807, 0.0047, 0.299]], "relaxed_in": "r²SCAN+rVV10", "starting_structure": "a measured one from the Crystallography Open Database"}, "ground_state": {"method": "r²SCAN+rVV10", "program": "dft", "energy_above_hull_meV_per_atom": 565, "magnetic_order": "antiferromagnetic"}, "notes_on_the_results": {"notes": ["The calculation in r²SCAN+rVV10 gave no ordering temperature. The couplings were to be fitted to the energies of collinear orders. 13 runs were made, in cells of up to 76 atoms, of which 8 are left out, for moments that changed their sizes or directions. The k-meshes have 12 to 24 points. That leaves too few to fix the couplings, so there are no values. Spins that turn over or change size with their order don't follow a Heisenberg model.", "The remaining notes are on the crystal's structure and ground state.", "Its volume ends 6% smaller than in the measured structure from which it began. The calculation leaves out thermal and zero-point expansion."]}, "run_times": {"this_calculation": ["r²SCAN+rVV10 single point, 21 runs (spin-polarised): from 11 s (38 atoms, 24 k-points) to 85 s (76 atoms, 16 k-points) on 16 vCPUs, summing to 9.7 min."]}}